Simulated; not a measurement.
{"formula": "K2Zn(CN)4", "space_group": "Fd-3m", "property": "relaxed structure and ground state", "method": {"name": "optB88-vdW", "program": "VASP 6.6.1", "in_general": "The crystal is relaxed with density functional theory in VASP, a plane-wave PAW code, using optB88-vdW, a nonlocal van der Waals functional, with spin. DFT starts from a learned potential's guess (PET-MAD or PET-OMat) where that lies near the starting structure, and from the starting structure too where the guess goes far. A few collinear magnetic orders are tried wherever a moment survives, and the relaxation keeps the starting symmetry unless such an order lowers it. All this is at 0 K, for perfectly ordered crystals, without zero-point energy, spin–orbit coupling or a Hubbard U. VASP gives the energies, forces and stresses, and our own optimiser moves the atoms and the cell, with the stress corrected for the finite cutoff."}, "structure": {"origin_choice": 2, "cell": {"a": 12.454}, "sites": [["K", "16c", 0, 0, 0], ["Zn", "8b", 0.375, 0.375, 0.375], ["C", "32e", 0.2821, 0.2821, 0.2821], ["N", "32e", 0.228, 0.228, 0.228]], "relaxed_in": "optB88-vdW", "starting_structure": "a calculated one from the Materials Project", "before_relaxation": {"space_group": "Fd-3m", "origin_choice": 2, "cell": {"a": 12.698}, "sites": [["K", "16c", 0, 0, 0], ["Zn", "8b", 0.375, 0.375, 0.375], ["C", "32e", 0.2835, 0.2835, 0.2835], ["N", "32e", 0.2301, 0.2301, 0.2301]]}}, "values": {"volume_Å3_per_atom": 21.95, "density_g_per_cm3": 1.7, "formation_energy_eV_per_atom": -0.226, "band_gap_eV": 6.04, "least_direct_gap_eV": 6.12, "magnetic_order": "none"}, "notes_on_the_results": {"notes": ["Relaxed K₂Zn(CN)₄: space group Fd-3m, 22 atoms in the primitive cell, 21.95 Å³ per atom, 1.70 g/cm³", "Neighbours: K has 6 N at 2.87 Å [KN₆ octahedron, angles 79 to 101°]. Zn has 4 C at 2.00 Å [ZnC₄ tetrahedron]. C has 1 N at 1.17 Å and 1 Zn at 2.00 Å (N–C–Zn 180°). N has 1 C at 1.17 Å and 3 K at 2.87 Å.", "Formation energy: −0.226 eV per atom, from bcc K (space group Im-3m), hcp Zn (space group P6_3/mmc), graphite (space group P6_3/mmc) and N₂ molecules.", "Magnetism: no moments survive from a start with parallel spins.", "Band gap (optB88-vdW): 6.04 eV, indirect, from X to Γ. The least direct gap is 6.12 eV, at X."]}, "run_times": {"this_calculation": ["The learned potential PET-MAD, first guess at the structure, which DFT may not use (22 atoms): 9 s on 4 vCPUs (AMD EPYC).", "VASP, optB88-vdW single point, 2 runs (22 atoms): 41 s (2×2×2 k-mesh, spin-polarised, light settings) and 73 s (4×4×4 k-mesh) on 32 vCPUs.", "The learned potential PET-OMat, finite-difference Hessian to precondition DFT's relaxation (22 atoms): 14 s on 4 vCPUs (AMD EPYC).", "VASP, optB88-vdW relaxation (22 atoms, 2×2×2 k-mesh, 5 steps): 2.8 min on 32 vCPUs (AMD EPYC).", "VASP, optB88-vdW single point with band energies (22 atoms, 3×3×3 k-mesh, bands at 51 k-points): 3.3 min on 32 vCPUs (AMD EPYC).", "Together these used 4.3 vCPU-hours."]}}